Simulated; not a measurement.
{"formula": "Hf6C5O", "space_group": "C2/m", "property": "plasma frequency and Fermi velocity", "method": {"name": "r²SCAN", "program": "The DFT code and BoltzTraP2 26.3.1", "known_error": "In our tests on 28 metals, its plasma frequencies missed the measured ones by 13% in the median and were mostly too high, most of all in the magnets Fe and FeSn, at 1.7 and 2.6 times the measured."}, "notes": ["BoltzTraP2 interpolated the bands from 1098 irreducible k-points. The sums over the Fermi surface are at 300 K, without spin–orbit coupling. The plasma frequency is Drude's, unscreened. All electrons are taken to have one mean free path λ, which isn't calculated. Correlations that make electrons heavier are left out."], "values": {"plasma_frequency_eV": 5.09, "rms_fermi_velocity_1e5_m_per_s": 8.15, "resistivity_times_mean_free_path_1e-16_ohm_m2": 15.7, "lowest_plasma_frequency_eV": 4.99, "highest_plasma_frequency_eV": 5.14, "resistivity_times_mean_free_path_along_best_axis_1e-16_ohm_m2": 15.3, "resistivity_times_mean_free_path_along_worst_axis_1e-16_ohm_m2": 16.7}, "structure": {"cell": {"a": 5.67, "b": 9.816, "c": 5.668, "beta": 109.55}, "sites": [["Hf", "4i", 0.2434, 0, 0.7581], ["Hf", "8j", 0.2446, 0.1711, 0.2469], ["C", "2a", 0, 0, 0], ["C", "4g", 0, 0.3332, 0], ["C", "4h", 0, 0.1671, 0.5], ["O", "2d", 0, 0.5, 0.5]], "relaxed_in": "r²SCAN", "starting_structure": "a calculated one from the Alexandria database"}, "ground_state": {"method": "r²SCAN", "program": "dft", "energy_above_hull_meV_per_atom": 0, "magnetic_order": "none"}, "notes_on_the_results": {"notes": ["The plasma frequency is 5.14 eV at 2° from [10−1], 5.13 along b and 4.99 at 2° from [101], with a root mean square of 5.09. On their own k-mesh, these sums have 0.18 states per eV and atom at the Fermi level.", "The resistivity times λ is 16.7 × 10⁻¹⁶ Ω m² at 5° from [101] and 15.3 across that direction, with a harmonic mean of 15.7."]}, "run_times": {"this_property": ["r²SCAN single point with band energies, 5 runs (12 atoms, 288 k-points): from 13 s (bands at 150 k-points) to 35 s (bands at 1,098 k-points) on 16 vCPUs (AMD EPYC), summing to 1.7 min.", "BoltzTraP2, band interpolation and Boltzmann transport, 3 runs (12 atoms, 3 bands): from 8 s (150 irreducible k-points) to 20 s (1,098 irreducible k-points) on 4 vCPUs, summing to 36 s.", "Together these used 30 vCPU-minutes."]}}